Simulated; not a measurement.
{"property": "adsorption energy", "adsorbate": "Mo(C6H6)2", "adsorbate_name": "bis(benzene)molybdenum", "adsorbate_formula": "C12H12Mo", "surface": "TiN(111), with a full layer of NH in the places of the next N", "series": ["Adsorption of compounds of Mo on TiN(111), with a full layer of NH in the places of the next N, changing the ligands", "Adsorption of Mo(C6H6)2 on TiN(111), changing how the surface is ended"], "definition": "The energy of the slab with one adsorbate, less those of the relaxed clean slab and the free adsorbate, so that a negative one means binding. It has no zero-point, thermal or spin–orbit term.", "method": "Plane-wave PAW DFT, with a dipole correction and Gaussian smearing of 0.2 eV, extrapolated to none. r²SCAN+rVV10 relaxed the slabs at a cutoff of 570 eV with a shifted 2×2 mesh, and their energies are single points with a shifted 3×3 mesh. rev-vdW-DF2 and vdW-DF2 each relaxed the lowest structure and its references again, with no search of its own (so a looser form may be lower in it) and with the slab scaled to its own lattice, at 510 eV (570 for vdW-DF2). The free adsorbate is in a box, at Γ with 0.01 eV of smearing, relaxed from a conformer that the learned potential OrbMol chose. The DFT code's cutoffs are the middle of a smooth edge, and its single points have its search for lower electronic states. The slab's runs have no spin, and that with the adsorbate was tested for a magnetic state.", "slab": "The slab was cut from the bulk crystal, with 7 atomic layers, of which 4 are Ti. The lowest 3 are held at the bulk's places. A held layer of O covers its back. Its cell has 48 Ti, 48 N, 12 H and 12 O, and one adsorbate on one side, which is 1.08 per nm².", "search": "The learned potential PET-MAD with D3 and another learned potential proposed poses from 240 starts and 48 further moves. DFT took a few steps in 14 trials, and went on to relax 4. The search was for the whole molecule, and didn't look for its reactions, whose products may lie much lower. A further search with PET-MAD, from 80 more starts, let the molecule's ligands slip on its metal, and DFT's trials include its best whole poses. Starts were put in contact, so a barrier may lie between the gas and a structure here.", "known_errors": "This sort of face wasn't checked against measurements. On others r²SCAN+rVV10 mostly bound small adsorbates too strongly, with mean errors of 23% for atoms, radicals and CO on bare metals, 31% for other molecules there and 41% on bare conducting compounds. Against the RPA on its own structures, on Cu, Ru, Mo and TiN, r²SCAN+rVV10 bound molecules more strongly by 0.42 eV on average (44%, in 38 cases), and atoms and radicals by 0.45 eV (12%, in 17). rev-vdW-DF2 did so by 21% and 13%. In 70 random cases, two searches that were at least as thorough as this one differed by over 0.05 eV in five (by up to 1.2 eV, or about 50%), and in a sixth only one of them found a minimum with the molecule whole. So a lower structure is missed in a few per cent or more. In 25 cases, 1.3 to 2 times the area moved the energy by 0.02 eV on average (1%), and 0.19 at most. On ten metallic faces two more held layers moved CO's and O's energies by 0.06 eV on average (2%), and by 0.13 at most.", "notes": ["The full, ordered layer is an idealised ending."], "adsorption_energy_eV": {"r²SCAN+rVV10": -0.66, "rev-vdW-DF2": -0.54, "vdW-DF2": -0.56}, "agreement": "The 3 functionals agree on the sign. They span 0.12 eV, or 18% of r²SCAN+rVV10's value.", "log10_of_the_desorption_rate_per_s": {"about": "Only an estimate, which takes the binding energy for the barrier. Its prefactor of 1e16 per second is assumed, and could be off by two or three powers of ten. Each 0.1 eV of error in the energy is about another, and r²SCAN+rVV10 mostly binds too strongly, so the true rate is probably higher, and may lie outside the range. A reaction may come first.", "150 °C": {"r²SCAN+rVV10": 8, "range_over_the_functionals": [8, 10]}, "300 °C": {"r²SCAN+rVV10": 10, "range_over_the_functionals": [10, 11]}}, "in_r²SCAN+rVV10": {"geometry": {"about": "A bond here is a distance within 0.4 Å of the sum of two covalent radii, or 0.3 Å with H.", "binding": "No atom of it is within bonding distance of the surface, and it has no ordinary hydrogen bond.", "pair_that_comes_nearest_to_a_bond_ang": {"adsorbate H to surface H": 1.95}, "height_of_its_lowest_C_over_the_outermost_N_ang": 3.12, "largest_move_in_the_slab_but_for_H_ang": {"Ti": 0.02}, "shortest_distance_to_its_periodic_images_ang": 5.45}, "parts_of_the_energy_eV": {"straining_the_slab": 0.04, "straining_the_adsorbate": 0.0, "between_its_periodic_images_without_the_slab": -0.03, "joining_the_two_in_those_shapes": -0.67}, "rVV10's_term_within_the_whole_eV": -0.53, "bader_charges_e": {"net_on_the_adsorbate's_atoms": -0.01}, "dipole_of_the_free_adsorbate_debye": 0.0, "work_function_clean_and_covered_eV": [2.49, 2.54], "structure": {"about": "In Å, from the slab's nearest atom, with z along the outward normal.", "cell_ang": [[10.347, 0.0, 0.0], [-5.174, 8.961, 0.0], [0.0, 0.0, 31.0]], "adsorbate": ["Mo 2.48 -1.46 3.42", "C 3.88 -3.25 3.65", "C 3.36 -3.26 2.33", "C 1.96 -3.26 2.12", "C 1.07 -3.24 3.22", "C 1.59 -3.23 4.54", "C 2.99 -3.23 4.76", "H 4.95 -3.24 3.82", "H 4.03 -3.26 1.48", "H 1.58 -3.25 1.10", "H 0.00 -3.23 3.06", "H 0.91 -3.20 5.39", "H 3.38 -3.21 5.77", "C 1.59 0.31 4.54", "C 2.99 0.31 4.75", "C 3.88 0.33 3.65", "C 3.36 0.34 2.33", "C 1.96 0.34 2.11", "C 1.07 0.32 3.22", "H 0.91 0.29 5.39", "H 3.38 0.29 5.76", "H 4.95 0.32 3.81", "H 4.03 0.34 1.47", "H 1.58 0.33 1.10", "H 0.00 0.31 3.06"], "nearest_atoms_of_the_slab": ["H 0.00 0.00 0.00", "H 0.00 -2.90 0.00", "H 5.42 0.01 0.01", "H 5.42 -2.92 0.01", "H 2.77 -4.56 0.00", "H 2.76 1.65 0.00", "H 2.74 -1.46 0.03", "N 0.14 0.04 -1.00", "N 0.14 -2.93 -1.00", "N 2.74 -4.44 -1.01", "N 2.74 1.55 -1.01", "N 5.33 0.05 -1.00", "N 5.33 -2.94 -1.00", "N 2.74 -1.45 -0.99", "H 0.14 -5.93 0.02", "H 0.14 3.02 0.02", "Ti 1.02 -4.42 -2.06", "Ti 1.02 1.53 -2.06", "Ti 3.61 0.06 -2.05", "Ti 3.61 -2.94 -2.05", "Ti 1.02 -1.44 -2.06", "N 0.15 -5.92 -1.00", "N 0.15 3.03 -1.00"]}}, "as_the_other_functionals_relaxed_it": {"rev-vdW-DF2": {"lattice_longer_by_percent": 0.1, "distance_from_its_H_to_H_ang": 1.99}, "vdW-DF2": {"lattice_longer_by_percent": 2.5, "distance_from_its_H_to_H_ang": 2.07}}, "orbital_levels_from_the_vacuum_eV": {"about": "An empty level within 1.2 eV of the vacuum is left out.", "r²SCAN+rVV10": {"free_adsorbate": {"highest_filled": -3.15, "lowest_empty": -1.27}}}, "runs_below": "They are those on the slab with its adsorbate, and any that ran out of memory. The references' had like inputs, and are left out with their warnings. The first steps were stopped after six on purpose, which the DFT code can call a failure.", "run_times": ["relaxations with a learned potential, and not DFT (145 atoms): 65 s on one shared H100.", "search for poses with the learned potential PET-MAD-S 1.6.0 and D3, 2 runs (145 atoms): 1,850 to 2,387 s each on 16 vCPUs (AMD EPYC).", "r²SCAN+rVV10 first steps from several poses in the DFT code, 4 runs (145 atoms): 539 to 1,214 s each on 8 vCPUs (AMD EPYC).", "r²SCAN+rVV10 relaxation, 4 runs (145 atoms): 82 to 1,148 s each on 8 vCPUs (AMD EPYC, Intel Xeon).", "r²SCAN+rVV10 single point (145 atoms): 851 s on 16 vCPUs (AMD EPYC).", "r²SCAN+rVV10 single point, 3 runs (145 atoms): 599 to 1,450 s each on 8 vCPUs (AMD EPYC, Intel Xeon).", "run in the DFT code that needed more memory: 398 s on 8 vCPUs (AMD EPYC).", "rev-vdW-DF2 relaxation (145 atoms): 780 s on 8 vCPUs (Intel Xeon).", "rev-vdW-DF2 single point (145 atoms): 216 s on 8 vCPUs (Intel Xeon).", "vdW-DF2 relaxation (145 atoms): 892 s on 8 vCPUs (Intel Xeon).", "vdW-DF2 single point (145 atoms): 103 s on 16 vCPUs (Intel Xeon)."]}